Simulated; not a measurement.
{"formula": "W2MoTe6", "space_group": "P-6m2", "property": "refractive index and optical absorption", "method": {"name": "r²SCAN+rVV10 by independent particles, moved to HSE06's gap, without excitons, local fields, phonons or spin–orbit coupling", "program": "dft", "known_error": "In our tests on 54 crystals with direct gaps over 1.2 eV, it missed the refractive index measured below the gap by 3% on average, while Abbe numbers were about a quarter too high, and absorption near the edge was often only half the measured."}, "notes": ["Local fields would lower the index and the absorption most for light polarised perpendicular to its layers. In our tests on four layered semiconductors, that index less the one within the layers was 0.2 to 0.6 too high, so a large birefringence may be half the real one, and a small one many times too small or of the wrong sign. If p, d or f levels of W and Te form a band edge, spin–orbit coupling mixes them, which can brighten a weak or forbidden transition, though not one that parity forbids, and can shrink the spread between polarisations.", "The onsets share the error of HSE06's gap. In our tests on 150 semiconductors to which it gave 1 to 4 eV, HSE06 missed the measured gap by 0.3 eV on average, and was up to about 1 eV too narrow in ionic ones.", "The remaining notes are on the crystal's structure and ground state.", "Without spin–orbit coupling, a narrow gap in r²SCAN+rVV10 of a compound of Sb, Te, Hg or Tl can be too wide as well as too narrow.", "With spin–orbit coupling a gap in r²SCAN+rVV10 is usually too narrow, so it needn't be nearer the real one than the gap without."], "caution": "Some of these results are doubtful; see the notes after them.", "structure": {"cell": {"a": 3.539, "c": 22.045}, "sites": [["W", "2g", 0, 0, 0.3221], ["Mo", "1c", "1/3", "2/3", 0], ["Te", "2g", 0, 0, 0.0815], ["Te", "2h", "1/3", "2/3", 0.2404], ["Te", "2h", "1/3", "2/3", 0.4037]], "relaxed_in": "r²SCAN+rVV10", "starting_structure": "a calculated one from the Alexandria database"}, "values": {"refractive_index_at_long_wavelengths": 3.72, "electronic_permittivity": 13.9, "refractive_index_at_589_nm": 4.46, "refractive_index_at_589_nm_by_polarisation": {"across c": 4.85, "along c": 3.68}, "birefringence_at_long_wavelengths": 0.802, "birefringence_at_589_nm": 1.165, "abbe_number": null, "onset_of_direct_absorption_at_1_per_μm_eV": 1.43, "onset_above_band_gap_eV": 0.17, "onset_of_direct_absorption_at_10_per_μm_eV": 1.56, "direct_absorption_at_589_nm_per_μm": 26, "efficiency_of_an_ideal_solar_cell_0.5_μm_thick_by_direct_absorption_percent": 29.4}, "ground_state": {"method": "r²SCAN+rVV10", "program": "dft", "energy_above_hull_meV_per_atom": 32, "magnetic_order": "none"}, "notes_on_the_results": {"notes": ["Every transition is moved up by 0.30 eV, which makes the least direct gap 1.28 eV, as in HSE06. The band gap in HSE06 is 1.26 eV, and without phonons nothing is absorbed between the two.", "The transition across r²SCAN+rVV10's least direct gap, at H, is weak: its Kane energy 2|p|²/m is 0.17 eV, as a mean over polarisations (0.26 across c and 0.00 along c). The first transition at that point whose mean Kane energy is 1 eV or more lies 0.16 eV higher.", "Some polarisation reaches 1 per μm at 1.41 eV, and at 1.87 eV all of them do, a spread of 0.46 eV. By axis, it is first reached at 1.41 eV across c and 1.87 eV along c.", "Up to 8 eV, the mean ε₂, smoothed, has peaks of 14 at 2.7 eV, 14 at 3.5 eV and 17 at 4.6 eV.", "Light of 589 nm lies above the direct gap, so the index there is the real part of a complex one, which we haven't tested and which can change fast with the wavelength. The mean index doesn't rise from 656 nm to 486, where it is 4.50 and 4.27, so it has no Abbe number.", "Sunlight (AM1.5G) offers 37.3 mA/cm² above the band gap of 1.26 eV, of which a film 500 nm thick on a mirror, with no reflection at its front, absorbs 33.3. With only the radiative loss of a perfect absorber with that gap, a film's efficiency would be 29.4%.", "Spin–orbit coupling, which is left out, narrows the least direct gap by 0.38 eV, and may move the onsets by as much. A solar cell's efficiency could be far from this one."]}, "run_times": {"this_property": ["HSE06 single point with band energies (9 atoms, 128 k-points, bands at 3 k-points): 69 s on 16 vCPUs (AMD EPYC).", "r²SCAN+rVV10 single point with independent-particle optics, 2 runs (9 atoms, 128 k-points): 36 s (1 k-point for the optics, 30 empty bands) and 7.9 min (59 empty bands) on 4 vCPUs (AMD EPYC).", "Together these used 52 vCPU-minutes."]}}